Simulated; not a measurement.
{"formula": "Y2Co3Ge", "space_group": "R-3m", "property": "magnetocrystalline anisotropy and orbital moments", "method": {"name": "r²SCAN with spin–orbit coupling, in the projected form, by second variation, summed by tetrahedra, without the spins' canting", "program": "dft", "known_error": "On 20 ferromagnetic metals in our tests, given their measured structures and orders, it had the measured easy direction for 16 and the anisotropy constant within a factor of two for 10, but another order can reverse its sign. r²SCAN has no unique form for spins that can tilt. On 60 random magnets with small cells, in the DFT code but with smearing, older PAW data and coarser k-meshes, the spin–orbit part in its multicollinear form, which we trust less, differed from the projected form's by a median of 21%, and had the other sign for 6."}, "notes": ["The anisotropy is for 0 K, and includes the dipolar energy. We haven't tested the orbital moments against measurements.", "The remaining notes are on the crystal's structure and ground state.", "r²SCAN puts the magnetic metals Cr, Fe and Co too low in energy beside many of their compounds, so one that has been made can seem unstable, most of all where that element is among its competing phases.", "r²SCAN can give a metal moments that are too large, or that the real one lacks, and can choose the wrong order."], "values": {"anisotropy_constant_MJ_per_m3": -0.21, "anisotropy_energy_meV_per_magnetic_atom": -0.043, "easy_plane_at_right_angles_to": "c", "direction_is_clear_of_the_k_point_error": true, "field_that_turns_it_out_of_the_plane_T": 1.2, "spin_magnetisation_T": 0.44, "orbital_moments_μB": {"spins along c": {"Y": -0.003, "Co": 0.078}, "spins along a": {"Y": -0.018, "Co": 0.08}}}, "structure": {"cell": {"a": 5.107, "c": 13.208}, "sites": [["Y", "6c", 0, 0, 0.3822], ["Co", "9d", 0.5, 0, 0.5], ["Ge", "3a", 0, 0, 0]], "relaxed_in": "r²SCAN", "starting_structure": "a calculated one from the Open Quantum Materials Database"}, "ground_state": {"method": "r²SCAN", "program": "dft", "energy_above_hull_meV_per_atom": 166, "magnetic_order": "ferromagnetic"}, "notes_on_the_results": {"notes": ["Spin–orbit coupling is added to the collinear state by second variation. In r²SCAN the spin moments within atomic spheres are Y −0.23, Co 1.70, Ge −0.04 μB.", "The spins lie in the plane at right angles to c. Along c they cost 0.043 meV per magnetic atom more, so K = −0.209 MJ/m³, to within about 0.043 from the k-points and how they are summed.", "In meV per magnetic atom, the energy along a less that along c is made of −0.0288 from spin–orbit coupling in second variation with smearing, +0.0050 from removing the smearing and −0.0194 from the dipolar fields between the atoms (without a sample's shape). Half the change in each element's spin–orbit energy is Y −0.0514, Co +0.0097, Ge +0.0119. That splits what two elements cause together equally between them, and would add up to the first part if second order were exact.", "Orbital moments are means over a site's atoms, projected on orthogonalised (Löwdin) atomic orbitals, in second variation, and positive where parallel to the atom's spin.", "As a magnet it has no easy axis, and so no magnetic hardness.", "The dipolar part is summed over the spin density of the run without spin–orbit coupling. It leaves out each atom's field on itself, taking an atom to be all the points that lie nearest to it. With touching spheres as the atoms, it would be −0.0176 meV per magnetic atom, in place of −0.0194.", "In its projected form, r²SCAN sees the spin density only along the direction that is being tested, so a tilt of the spins away from that direction has no exchange field. Symmetry lets the spins cant when they lie along some of these directions. The projected form leaves out the energy of that canting, which can exceed the whole anisotropy, and reverse its sign.", "The finest k-mesh has 3,456 points. The directions' energies are summed on it by tetrahedra, which have no smearing but converge more slowly with the k-mesh. The density, the spin and orbital moments and the elements' shares have a Gaussian smearing of 0.1 eV. The PAW data and the cutoff, of 561 eV, are the defaults of the DFT code."]}, "run_times": {"this_property": ["r²SCAN single point (6 atoms, 432 k-points, spin-polarised): 34 s on 4 vCPUs (Intel Xeon).", "NumPy and SciPy, dipolar sum over the spin density: 6 s on 4 vCPUs (Intel Xeon).", "r²SCAN single point with force-theorem magnetic anisotropy, continued from the converged state (6 atoms, 432 k-points, 3,456-point k-mesh for the non-self-consistent bands, spin-polarised): 3.9 min on 4 vCPUs (Intel Xeon).", "Together these used 18 vCPU-minutes."]}}